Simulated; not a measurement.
{"formula": "Al2TiO5", "space_group": "Cmcm", "property": "phonon spectrum", "method": {"name": "harmonic phonons by finite displacements in r²SCAN", "program": "The DFT code for the forces and phonopy 4.13 for the interpolation, with our own scripts for the force constants and sums", "known_error": "In our tests of r²SCAN on insulators without moments, the highest optical frequency at Γ, without any longitudinal shift, was typically 1.3% from the measured one (91 crystals) and the entropy at 298 K 1.2% (62), with nine in ten within about 6 and 4%, but one soft polar mode was 30% too low."}, "notes": ["The force constants are from frozen waves at 12 distinct wavevectors, on a superlattice that is at least 14 Å across.", "The LO–TO splitting is from Born charges and ε∞ found by perturbation theory with r²SCAN.", "The optical frequencies at Γ are without the shift of the longitudinal modes.", "The sums over the modes are given whether or not the crystal survives to each temperature, and leave out anharmonicity and thermal expansion.", "An instability between the calculated wavevectors could be missed, as could a weak one to a uniform strain.", "The Debye temperature is that of a Debye spectrum with the same mean frequency, and can lie far from the usual one, which rests on the sound waves.", "The dispersion's lines are in the reciprocal axes of the conventional cell, and run from Γ up to the wave that doubles the primitive cell. A point with * is interpolated, which is least sure for the lowest branches, and can make a real mode imaginary. At ζ = 0 the longitudinal modes have their shift for that direction.", "Wavevectors q are in the reciprocal axes of the conventional cell. After ≡ comes the shortest equivalent one.", "The remaining notes are on the crystal's structure and ground state.", "In a wide-gap oxide of Ti, V, Nb, Ta, Mo or W, the gap in r²SCAN is typically 0 to 15% below the measured edge of absorption, by our tests."], "structure": {"cell": {"a": 3.592, "b": 9.347, "c": 9.671}, "sites": [["Al", "8f", 0, 0.1405, 0.0557], ["Ti", "4c", 0, 0.8159, 0.25], ["O", "4c", 0, 0.2359, 0.25], ["O", "8f", 0, 0.0445, 0.617], ["O", "8f", 0, 0.3125, 0.5665]], "relaxed_in": "r²SCAN", "starting_structure": "a calculated one from the Materials Project"}, "values": {"has_imaginary_modes": false, "highest_frequency_cm-1": 957, "optical_frequencies_at_gamma_cm-1": [167, 182, 185, 187, 229, 236, 254, 265, 265, 273, 290, 317, 320, 343, 352, 360, 364, 374, 397, 412, 416, 429, 449, 455, 474, 475, 491, 515, 523, 525, 556, 560, 579, 586, 589, 618, 685, 685, 710, 720, 778, 789, 833, 884, 896], "highest_longitudinal_frequency_at_gamma_cm-1": 957, "frequencies_at_zone_boundary_cm-1": {"q = (0, 0, 1/2)": [89, 89, 103, 103, 156, 156, 225, 225, 252, 252, 266, 266, 290, 290, 345, 345, 347, 347, 363, 363, 388, 388, 416, 416, 439, 439, 472, 472, 502, 502, 532, 532, 560, 560, 583, 583, 594, 594, 672, 672, 697, 697, 784, 784, 846, 846, 892, 892], "q = (1, 0, 0) ≡ (0, 1, 0)": [119, 169, 173, 193, 198, 213, 222, 235, 238, 248, 254, 257, 268, 273, 298, 305, 314, 318, 346, 366, 375, 394, 403, 407, 411, 422, 458, 467, 468, 487, 496, 521, 576, 584, 588, 607, 607, 611, 626, 684, 709, 711, 728, 779, 790, 848, 917, 926], "q = (1/2, 1/2, 0)": [142, 163, 184, 194, 209, 216, 240, 249, 258, 267, 288, 315, 330, 331, 332, 335, 347, 386, 390, 396, 420, 420, 422, 427, 431, 431, 446, 474, 501, 511, 514, 535, 550, 566, 579, 584, 595, 605, 662, 688, 700, 734, 750, 762, 778, 851, 853, 887], "q = (1, 0, 1/2) ≡ (0, 1, 1/2)": [153, 153, 155, 155, 226, 226, 226, 226, 248, 248, 271, 271, 279, 279, 282, 282, 319, 319, 367, 367, 376, 376, 405, 405, 434, 434, 459, 459, 468, 468, 496, 496, 582, 582, 591, 591, 613, 613, 661, 661, 696, 696, 785, 785, 795, 795, 923, 923], "q = (1/2, 1/2, 1/2)": [172, 172, 177, 177, 198, 198, 251, 251, 274, 274, 293, 293, 338, 338, 348, 348, 359, 359, 384, 384, 407, 407, 422, 422, 440, 440, 467, 467, 494, 494, 533, 533, 569, 569, 581, 581, 592, 592, 670, 670, 720, 720, 757, 757, 806, 806, 880, 880]}, "dispersion_cm-1": {"(ζ, 0, 0)": {"ζ = 0": [0, 0, 0, 167, 182, 185, 187, 229, 236, 254, 265, 273, 280, 290, 317, 321, 343, 360, 360, 364, 374, 397, 412, 416, 429, 449, 455, 474, 475, 491, 515, 523, 525, 556, 560, 586, 589, 618, 685, 685, 697, 720, 778, 789, 833, 884, 888, 896], "ζ = 1/2": [143, 188, 201, 206, 208, 214, 221, 244, 248, 255, 267, 312, 320, 326, 339, 341, 366, 375, 391, 393, 415, 423, 426, 436, 449, 452, 455, 474, 477, 507, 513, 528, 538, 566, 579, 585, 595, 617, 661, 687, 700, 735, 750, 761, 783, 848, 852, 887], "ζ = 1": [119, 169, 173, 193, 198, 213, 222, 235, 238, 248, 254, 257, 268, 273, 298, 305, 314, 318, 346, 366, 375, 394, 403, 407, 411, 422, 458, 467, 468, 487, 496, 521, 576, 584, 588, 607, 607, 611, 626, 684, 709, 711, 728, 779, 790, 848, 917, 926]}, "(0, ζ, 0)": {"ζ = 0": [0, 0, 0, 167, 182, 185, 187, 229, 236, 255, 265, 265, 273, 290, 317, 321, 343, 352, 360, 364, 374, 397, 412, 416, 429, 455, 456, 474, 491, 491, 515, 525, 556, 560, 579, 586, 589, 618, 633, 685, 710, 720, 731, 778, 789, 884, 896, 957], "ζ = 1/2": [78, 93, 164, 184, 190, 192, 203, 220, 232, 244, 266, 272, 278, 289, 297, 302, 304, 335, 364, 377, 381, 391, 394, 414, 439, 442, 453, 477, 486, 486, 495, 507, 557, 577, 589, 592, 606, 614, 651, 684, 704, 710, 721, 778, 789, 874, 899, 946], "ζ = 1": [119, 169, 173, 193, 198, 213, 222, 235, 238, 248, 254, 257, 268, 273, 298, 305, 314, 318, 346, 366, 375, 394, 403, 407, 411, 422, 458, 467, 468, 487, 496, 521, 576, 584, 588, 607, 607, 611, 626, 684, 709, 711, 728, 779, 790, 848, 917, 926]}, "(0, 0, ζ)": {"ζ = 0": [0, 0, 0, 171, 182, 185, 187, 229, 236, 254, 265, 273, 290, 317, 321, 343, 349, 352, 360, 364, 379, 397, 412, 416, 449, 455, 474, 475, 484, 515, 523, 525, 555, 556, 579, 586, 589, 618, 649, 685, 685, 710, 778, 789, 833, 864, 884, 896], "ζ = 1/4*": [46, 53, 76, 141, 147, 207, 210, 217, 229, 265, 268, 270, 283, 309, 327, 344, 350, 358, 361, 364, 368, 409, 412, 417, 428, 457, 469, 480, 489, 511, 517, 545, 546, 561, 580, 587, 587, 608, 658, 682, 688, 707, 780, 788, 837, 858, 887, 895], "ζ = 1/2": [89, 89, 103, 103, 156, 156, 225, 225, 252, 252, 266, 266, 290, 290, 345, 345, 347, 347, 363, 363, 388, 388, 416, 416, 439, 439, 472, 472, 502, 502, 532, 532, 560, 560, 583, 583, 594, 594, 672, 672, 697, 697, 784, 784, 846, 846, 892, 892]}}, "density_of_states": {"bin_width_cm-1": 50, "percent_of_modes": [0, 1, 3, 6, 8, 9, 8, 8, 11, 9, 6, 9, 2, 4, 4, 5, 2, 3, 2, 0]}, "mean_frequency_cm-1": 457, "mean_frequency_by_element_cm-1": {"Al": 412, "Ti": 355, "O": 495}, "debye_temperature_of_the_mean_frequency_K": 877, "widest_gap_cm-1": 0, "zero_point_energy_meV_per_atom": 85.0, "vibrational_free_energy_meV_per_atom": {"50 K": 85, "100 K": 84, "200 K": 80, "298 K": 70, "600 K": 6, "1000 K": -132}, "vibrational_entropy_J_per_K_mol_atoms": {"50 K": 0.2, "100 K": 1.8, "200 K": 7.3, "298 K": 13.0, "600 K": 26.9, "1000 K": 38.8}, "isochoric_heat_capacity_J_per_K_mol_atoms": {"50 K": 0.8, "100 K": 4.3, "200 K": 12.0, "298 K": 16.8, "600 K": 22.3, "1000 K": 23.9}, "isochoric_specific_heat_at_298_K_J_per_g_K": 0.739, "mean_on_site_force_constant_N_per_m": {"Al": 315, "Ti": 451, "O": 274}, "rms_displacement_along_one_axis_at_298_K_Å": {"Al": 0.061, "Ti": 0.056, "O": 0.07}, "rms_displacement_along_one_axis_at_0_K_Å": {"Al": 0.043, "Ti": 0.036, "O": 0.052}, "rms_displacement_by_axis_at_298_K_Å": {"Al": {"a": 0.056, "b": 0.058, "c": 0.067}, "Ti": {"a": 0.055, "b": 0.057, "c": 0.054}, "O": {"a": 0.074, "b": 0.065, "c": 0.07}}}, "measured": ["Measured: heat capacity 136.4 J/(mol K) (298 K).", "Measured: heat capacity 16 J/(K·mol of atoms) (ceramic, 298 K).", "Measured: heat capacity 130 J/(mol K) (ceramic, 298 K).", "Measured: standard entropy 109.6 J/(mol K) (rhomb, 298 K).", "Measured: standard entropy 109.7 J/(mol K) (298 K)."], "ground_state": {"method": "r²SCAN", "program": "dft", "energy_above_hull_meV_per_atom": 23, "magnetic_order": "none"}, "notes_on_the_results": {"notes": ["The zone's boundary is listed only where a wave doubles the cell. The softest mode there has 43% of its kinetic energy on O, 29% on Ti and 28% on Al, and moves the atoms mostly along b.", "The spectrum has no gap wider than 6 cm⁻¹."]}, "run_times": {"this_property": ["r²SCAN single point, 17 runs (16 atoms, 96 k-points): 12 to 22 s each on 4 vCPUs (AMD EPYC), summing to 5.5 min.", "r²SCAN single point, 49 runs (32 atoms, 48 k-points): 9 to 22 s each on 16 vCPUs (AMD EPYC), summing to 11 min.", "r²SCAN single point, 77 runs (64 atoms, 24 k-points): 17 to 40 s each on 16 vCPUs (AMD EPYC), summing to 34 min.", "r²SCAN DFPT permittivity and Born charges with their ground state (16 atoms, 80 k-points, further k-points of its own for the field's response): 14 s on 4 vCPUs (Intel Xeon 6975P-C).", "phonopy, phonon spectrum and thermal properties from given force constants (16 atoms): 6 s on 4 vCPUs (AMD EPYC).", "phonopy, phonon density of states from given force constants (16 atoms): 3 s on 4 vCPUs (AMD EPYC).", "phonopy, phonon dispersion from given force constants (16 atoms): 2 s on 4 vCPUs (AMD EPYC).", "Together these used 13 vCPU-hours."]}}